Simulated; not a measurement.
{"formula": "Rb4AgBr3", "space_group": "Cmmm", "property": "refractive index and optical absorption", "method": {"name": "r²SCAN+rVV10 by independent particles, moved to HSE06's gap, without excitons, local fields, phonons or spin–orbit coupling", "program": "dft", "known_error": "In our tests on 54 crystals with direct gaps over 1.2 eV, it missed the refractive index measured below the gap by 3% on average, while Abbe numbers were about a quarter too high, and absorption near the edge was often only half the measured."}, "notes": ["The onsets share the error of HSE06's gap. In our tests on 80 compounds of Cu or Ag, HSE06 missed the measured gap by 0.35 eV on average, and was usually too narrow.", "Coordinates of k are in the reciprocal axes of the conventional cell.", "The remaining notes are on the crystal's structure and ground state.", "r²SCAN+rVV10 puts Cu's and Ag's filled d levels too high, so such a compound's gap is typically 1 to 2 eV too narrow, and can close."], "values": {"refractive_index_at_long_wavelengths": 1.81, "electronic_permittivity": 3.27, "refractive_index_at_589_nm": 1.99, "refractive_index_at_589_nm_by_polarisation": {"along a": 1.93, "along b": 1.92, "along c": 2.11}, "birefringence_at_long_wavelengths": 0.048, "birefringence_at_589_nm": 0.194, "abbe_number": null, "onset_of_direct_absorption_at_1_per_μm_eV": 2.53, "onset_above_band_gap_eV": 0.0, "onset_of_direct_absorption_at_10_per_μm_eV": 2.64, "direct_absorption_at_589_nm_per_μm": 0, "efficiency_of_an_ideal_solar_cell_0.5_μm_thick_by_direct_absorption_percent": 12.0}, "structure": {"cell": {"a": 9.828, "b": 13.825, "c": 4.863}, "sites": [["Rb", "4g", 0.2424, 0, 0], ["Rb", "4j", 0, 0.2469, 0.5], ["Ag", "2c", 0.5, 0, 0.5], ["Br", "2d", 0, 0, 0.5], ["Br", "4e", 0.25, 0.25, 0]], "relaxed_in": "r²SCAN+rVV10", "starting_structure": "a calculated one from the Alexandria database"}, "ground_state": {"method": "r²SCAN+rVV10", "program": "dft", "energy_above_hull_meV_per_atom": 83, "magnetic_order": "none"}, "notes_on_the_results": {"notes": ["Every transition is moved up by 0.22 eV, which makes the least direct gap 2.53 eV, as in HSE06. That is also its band gap.", "The transition across r²SCAN+rVV10's least direct gap, at the zone-boundary point k = (0, 0, 0.5), is allowed: its Kane energy 2|p|²/m is 1.99 eV, as a mean over polarisations (0.00 along a, 0.00 along b and 6.0 along c).", "Some polarisation reaches 1 per μm at 2.53 eV, and at 3.06 eV all of them do, a spread of 0.53 eV. By axis, it is first reached at 3.05 eV along a, 3.06 eV along b and 2.53 eV along c.", "Up to 10 eV, the mean ε₂, smoothed by 0.1 eV, has peaks of 1.9 at 2.8 eV, 5.1 at 3.7 eV, 1.7 at 6.3 eV and 2.5 at 7.9 eV.", "The mean index rises by 0.4513 from 656 to 486 nm, for an Abbe number of 2.2, which doesn't count, since the crystal absorbs at or near those wavelengths.", "Sunlight (AM1.5G) offers 5.9 mA/cm² above the band gap of 2.53 eV, of which a film 500 nm thick on a mirror, with no reflection at its front, absorbs 5.8. With only the radiative loss of a perfect absorber with that gap, a film's efficiency would be 12.0%."]}, "run_times": {"this_property": ["HSE06 single point with band energies (8 atoms, 45 k-points, bands at 7 k-points): 15 s on 16 vCPUs (Intel Xeon).", "r²SCAN+rVV10 single point with independent-particle optics (8 atoms, 54 k-points, 94 bands, k·p interpolation between the k-points): 42 s on 4 vCPUs (Intel Xeon).", "r²SCAN+rVV10 single point with independent-particle optics (8 atoms, 54 k-points, 1 k-point for the optics, 19 empty bands): 33 s on 4 vCPUs (Intel Xeon).", "Together these used 9.0 vCPU-minutes."]}}